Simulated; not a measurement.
{"formula": "Tl3TaS4", "space_group": "I-43m", "property": "refractive index and optical absorption", "method": {"name": "r²SCAN+rVV10 by independent particles, moved to HSE06's gap, without excitons, local fields, phonons or spin–orbit coupling", "program": "dft", "known_error": "In our tests on 54 crystals with direct gaps over 1.2 eV, it missed the refractive index measured below the gap by 3% on average, while Abbe numbers were about a quarter too high, and absorption near the edge was often only half the measured."}, "notes": ["If p, d or f levels of Tl form a band edge, spin–orbit coupling mixes them, which can brighten a weak or forbidden transition, though not one that parity forbids.", "The onsets share the error of HSE06's gap. In our tests on 56 compounds of Tl, Pb or Bi, HSE06 without spin–orbit coupling missed the measured gap by 0.5 eV on average, and was usually too wide.", "The remaining notes are on the crystal's structure and ground state.", "The gap in r²SCAN+rVV10 is typically 20 to 30% too narrow, by our tests.", "With spin–orbit coupling a gap in r²SCAN+rVV10 is usually too narrow, so it needn't be nearer the real one than the gap without."], "caution": "Some of these results are doubtful; see the notes after them.", "values": {"refractive_index_at_long_wavelengths": 2.6, "electronic_permittivity": 6.75, "refractive_index_at_589_nm": 2.81, "abbe_number": 9.6, "onset_of_direct_absorption_at_1_per_μm_eV": 3.43, "onset_above_band_gap_eV": 0.2, "onset_of_direct_absorption_at_10_per_μm_eV": 3.51, "direct_absorption_at_589_nm_per_μm": 0, "efficiency_of_an_ideal_solar_cell_0.5_μm_thick_by_direct_absorption_percent": 1.6}, "structure": {"cell": {"a": 7.652}, "sites": [["Tl", "6b", 0, 0.5, 0.5], ["Ta", "2a", 0, 0, 0], ["S", "8c", 0.1718, 0.1718, 0.1718]], "relaxed_in": "r²SCAN+rVV10", "starting_structure": "a measured one from the Crystallography Open Database"}, "ground_state": {"method": "r²SCAN+rVV10", "program": "dft", "energy_above_hull_meV_per_atom": 0, "magnetic_order": "none"}, "notes_on_the_results": {"notes": ["Every transition is moved up by 0.44 eV, which makes the least direct gap 3.27 eV, as in HSE06. The band gap in HSE06 is 3.23 eV, and without phonons nothing is absorbed between the two.", "The transition across r²SCAN+rVV10's least direct gap, at N, is forbidden or nearly so: its Kane energy 2|p|²/m is under 0.01 eV. The first transition at that point whose mean Kane energy is 1 eV or more lies 0.45 eV higher.", "Up to 10 eV, the mean ε₂, smoothed, has peaks of 13 at 4.3 eV, 9.5 at 5.3 eV, 9.6 at 6.4 eV and 2.1 at 9.3 eV.", "Spin–orbit coupling, which is left out, narrows the least direct gap by 0.34 eV, and may move the onsets by as much. A solar cell's efficiency could be far from this one."]}, "run_times": {"this_property": ["HSE06 single point with band energies (8 atoms, 4×4×4 k-mesh, bands at 2 k-points): 26 s on 16 vCPUs (AMD EPYC).", "r²SCAN+rVV10 single point with independent-particle optics, 2 runs (8 atoms, 5×5×5 k-mesh): 27 s (1 k-point for the optics, 23 empty bands) and 49 s (46 empty bands) on 4 vCPUs.", "Together these used 12 vCPU-minutes."]}}